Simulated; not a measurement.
{"formula": "BaSnO3", "space_group": "Pm-3m", "property": "Mössbauer parameters", "of": {"nucleus": "119Sn"}, "method": {"name": "r²SCAN", "program": "dft", "known_error": "In our tests its isomer shifts missed 27 measured ones by 0.12 mm/s on average, and its splittings were typically a quarter off, and too large for tin(II)."}, "notes": ["The parameters are for atoms at rest.", "The isomer shift is against CaSnO₃ or SnO₂, from the density at the nucleus by a straight line that is fitted to measured shifts. How well it ranks similar crystals hasn't been tested.", "The values leave out spin–orbit coupling.", "The remaining notes are on the crystal's structure and ground state.", "The gap of an oxide of Zn, Cd, In or tetravalent Sn in r²SCAN is often half the real one."], "values": {"sites": {"Sn": {"isomer_shift_mm_per_s": 0.02, "quadrupole_splitting_mm_per_s": 0}}}, "structure": {"cell": {"a": 4.131}, "sites": [["Ba", "1a", 0, 0, 0], ["Sn", "1b", 0.5, 0.5, 0.5], ["O", "3c", 0, 0.5, 0.5]], "relaxed_in": "r²SCAN", "starting_structure": "a measured one from the Crystallography Open Database"}, "ground_state": {"method": "r²SCAN", "program": "dft", "energy_above_hull_meV_per_atom": 0, "magnetic_order": "none"}, "notes_on_the_results": {"notes": ["By Löwdin's projections, Sn's valence shell holds 0.74 s and 1.50 p electrons. These counts move charge from anions to cations, so they compare only between sites with like neighbours, and to about 0.03 electron. In a few test crystals an s electron was worth about +3.6 mm/s of shift, and a p electron −0.4."]}, "run_times": {"this_property": ["r²SCAN single point with electric field gradients (5 atoms, 9×9×9 k-mesh): 4 s on 4 vCPUs (Intel Xeon).", "r²SCAN single point (5 atoms, 9×9×9 k-mesh): 4 s on 4 vCPUs (Intel Xeon).", "Together these used 32 vCPU-seconds."]}}